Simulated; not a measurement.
{"formula": "MnNb2O6", "space_group": "Pbcn", "property": "formation and cohesive energy", "units": {"formation energy": "eV per atom", "cohesive energy": "eV per atom"}, "notes": ["The measured volume is a single paper's, mostly at room temperature, and other papers' can differ from it by 1 or 2%.", "These energies are for 0 K, without zero-point motion, and without spin–orbit coupling unless their method names it.", "The starting structure is a measured one from the Crystallography Open Database, with 36 atoms in the primitive cell.", "The ground states with a U are in r²SCAN+U (U = 1.7 eV on Mn) and PBE+U (U = 3.9 eV on Mn).", "Each ground state has the lowest of a few collinear magnetic orders, which needn't be the real crystal's.", "A method without structure_from relaxed the crystal itself. Its time sums all of its runs on this crystal, with any search of magnetic orders. A method with structure_from starts from that ground state, whose runs its time leaves out, and so does one with relaxed_again_from, which then relaxes the crystal by its own method. Runs on elements and free atoms, which many crystals share, are mostly left out too. Machines differ, so like runs' times can differ severalfold. K-points are counted before symmetry."], "caution": "Some of these results are doubtful; see the notes after them.", "calculated": {"the local density approximation": [{"method": "LDA", "program": "dft", "notes": ["Its PAW files were made for PBE, and in tests two programs' LDA formation energies typically differed by 0.01 eV per atom, and by 0.02 in oxides."], "values": {"formation energy": -2.672}, "volume_above_measured_percent": -6.4, "magnetic_order": "antiferromagnetic", "vCPU_hours": 3.1, "longest_run": "LDA single point with band energies (36 atoms, 100 k-points, bands at 86 k-points, spin-polarised): 2.4 min on 16 vCPUs (Intel Xeon)"}], "GGAs": [{"method": "BLYP", "program": "dft", "values": {"formation energy": -2.578}, "volume_above_measured_percent": 4.9, "magnetic_order": "antiferromagnetic", "vCPU_hours": 2.7, "longest_run": "BLYP single point with band energies (36 atoms, 100 k-points, bands at 7 k-points, spin-polarised): 1.8 min on 16 vCPUs (Intel Xeon)"}, {"method": "PBE", "program": "dft", "values": {"formation energy": -2.417}, "volume_above_measured_percent": 1.5, "magnetic_order": "antiferromagnetic", "vCPU_hours": 4.0, "longest_run": "PBE single point with band energies (36 atoms, 100 k-points, bands at 48 k-points, spin-polarised): 4.3 min on 16 vCPUs (Intel Xeon)"}, {"method": "PBEsol", "program": "dft", "values": {"formation energy": -2.45}, "volume_above_measured_percent": -2.8, "magnetic_order": "antiferromagnetic", "vCPU_hours": 2.4, "longest_run": "PBEsol single point with band energies (36 atoms, 100 k-points, bands at 48 k-points, spin-polarised): 3.1 min on 16 vCPUs (Intel Xeon)"}, {"method": "revPBE", "program": "dft", "values": {"formation energy": -2.29}, "volume_above_measured_percent": 4.3, "magnetic_order": "antiferromagnetic", "vCPU_hours": 2.7, "longest_run": "revPBE single point (72 atoms, 12 k-points, spin-polarised, light settings): 2.2 min on 16 vCPUs (Intel Xeon)"}, {"method": "RPBE", "program": "dft", "values": {"formation energy": -2.291}, "volume_above_measured_percent": 5.3, "magnetic_order": "antiferromagnetic", "vCPU_hours": 2.6, "longest_run": "RPBE single point with band energies (36 atoms, 100 k-points, bands at 16 k-points, spin-polarised): 96 s on 16 vCPUs (Intel Xeon)"}], "GGAs with dispersion forces": [{"method": "PBE+D3", "program": "dft", "caution": "Some of these results are doubtful; see the notes after them.", "values": {"formation energy": -2.45}, "volume_above_measured_percent": -0.2, "magnetic_order": "antiferromagnetic", "vCPU_hours": 2.1, "longest_run": "PBE+D3 single point with band energies (36 atoms, 100 k-points, bands at 48 k-points, spin-polarised): 1.7 min on 16 vCPUs (Intel Xeon)", "notes_on_the_results": {"notes": ["Its formation energy is from antiferromagnetic γ-Mn (space group I4/mmm, not its usual form), bcc Nb (space group Im-3m) and O₂ molecules."]}}, {"method": "revPBE+D3", "program": "dft", "caution": "Some of these results are doubtful; see the notes after them.", "values": {"formation energy": -2.356}, "volume_above_measured_percent": -0.2, "magnetic_order": "antiferromagnetic", "vCPU_hours": 2.9, "longest_run": "revPBE+D3 single point with band energies (36 atoms, 100 k-points, bands at 30 k-points, spin-polarised): 2.4 min on 16 vCPUs (Intel Xeon)", "notes_on_the_results": {"notes": ["Its formation energy is from antiferromagnetic γ-Mn (space group I4/mmm, not its usual form), bcc Nb (space group Im-3m) and O₂ molecules."]}}], "meta-GGAs": [{"method": "r²SCAN", "program": "dft", "values": {"formation energy": -2.757, "cohesive energy": 6.44}, "volume_above_measured_percent": -0.4, "magnetic_order": "antiferromagnetic", "vCPU_hours": 3.6, "longest_run": "r²SCAN single point (36 atoms, 100 k-points, spin-polarised): 3.3 min on 16 vCPUs (Intel Xeon)", "notes_on_the_results": {"notes": ["Its formation energy is from antiferromagnetic δ-Mn (space group Im-3m, lower in r²SCAN than its usual form), bcc Nb (space group Im-3m) and O₂ molecules."]}}, {"method": "r²SCAN+D3", "program": "dft", "caution": "Some of these results are doubtful; see the notes after them.", "values": {"formation energy": -2.776}, "volume_above_measured_percent": -1.0, "magnetic_order": "antiferromagnetic", "vCPU_hours": 2.8, "longest_run": "r²SCAN+D3 single point (72 atoms, 12 k-points, spin-polarised, light settings): 84 s on 16 vCPUs (Intel Xeon)"}, {"method": "r²SCAN+D4", "program": "dft", "values": {"formation energy": -2.808}, "volume_above_measured_percent": -1.1, "magnetic_order": "antiferromagnetic", "vCPU_hours": 2.4, "longest_run": "r²SCAN+D4 single point with band energies (36 atoms, 100 k-points, bands at 48 k-points, spin-polarised): 1.9 min on 16 vCPUs (AMD EPYC)"}, {"method": "r²SCAN+rVV10", "program": "dft", "values": {"formation energy": -2.801, "cohesive energy": 6.59}, "volume_above_measured_percent": -1.5, "magnetic_order": "antiferromagnetic", "vCPU_hours": 3.0, "longest_run": "r²SCAN+rVV10 single point (36 atoms, 100 k-points, spin-polarised): 1.7 min on 16 vCPUs (Intel Xeon)", "notes_on_the_results": {"notes": ["Its formation energy is from antiferromagnetic δ-Mn (space group Im-3m, lower in r²SCAN+rVV10 than its usual form), bcc Nb (space group Im-3m) and O₂ molecules."]}}], "functionals with a Hubbard U": [{"method": "PBE+U", "program": "dft", "is_fitted_to_such_measurements": true, "notes": ["The reference energies of O₂, F₂, Cl₂ and each metal with a U, and most values of U, were fitted to measured formation enthalpies, which may have included this crystal's."], "values": {"formation energy": -2.873}, "volume_above_measured_percent": 4.1, "magnetic_order": "antiferromagnetic", "vCPU_hours": 3.6, "longest_run": "PBE+U single point (36 atoms, 100 k-points, spin-polarised): 2.1 min on 16 vCPUs (Intel Xeon)"}, {"method": "r²SCAN+U", "program": "dft", "is_fitted_to_such_measurements": true, "notes": ["The reference energies of O₂, F₂, Cl₂ and each metal with a U, and most values of U, were fitted to measured formation enthalpies, which may have included this crystal's."], "values": {"formation energy": -2.861}, "volume_above_measured_percent": 0.6, "magnetic_order": "antiferromagnetic", "vCPU_hours": 5.0, "longest_run": "r²SCAN+U single point with band energies (72 atoms, 48 k-points, bands at 26 k-points, spin-polarised): 6.3 min on 16 vCPUs (Intel Xeon)"}], "hybrid functionals": [{"method": "B3LYP", "program": "dft", "values": {"formation energy": -2.819}, "volume_above_measured_percent": 3.0, "magnetic_order": "antiferromagnetic", "vCPU_hours": 16, "longest_run": "B3LYP relaxation (36 atoms, 18 k-points, spin-polarised, 6 steps): 14 min on 16 vCPUs (Intel Xeon)"}, {"method": "HSE06", "program": "dft", "values": {"formation energy": -2.64}, "volume_above_measured_percent": 0.2, "magnetic_order": "antiferromagnetic", "vCPU_hours": 12, "longest_run": "HSE06 single point (36 atoms, 18 k-points, spin-polarised): 9.2 min on 16 vCPUs (Intel Xeon)"}, {"method": "HSEsol", "program": "dft", "values": {"formation energy": -2.706}, "volume_above_measured_percent": -2.4, "magnetic_order": "antiferromagnetic", "vCPU_hours": 35, "longest_run": "HSEsol relaxation (36 atoms, 18 k-points, spin-polarised, 7 steps): 46 min on 16 vCPUs (Intel Xeon)"}, {"method": "PBE0", "program": "dft", "values": {"formation energy": -2.662}, "volume_above_measured_percent": 0.2, "magnetic_order": "antiferromagnetic", "vCPU_hours": 14, "longest_run": "PBE0 single point (36 atoms, 18 k-points, spin-polarised): 19 min on 16 vCPUs (Intel Xeon)"}, {"method": "r²SCAN0", "program": "dft", "values": {"formation energy": -2.847}, "volume_above_measured_percent": -1.0, "magnetic_order": "antiferromagnetic, undecided", "vCPU_hours": 13, "longest_run": "r²SCAN0 relaxation (36 atoms, 18 k-points, spin-polarised, 6 steps): 11 min on 16 vCPUs (Intel Xeon)"}, {"method": "r²SCANh", "program": "dft", "values": {"formation energy": -2.798}, "volume_above_measured_percent": -0.5, "magnetic_order": "antiferromagnetic", "vCPU_hours": 14, "longest_run": "r²SCANh single point (36 atoms, 18 k-points, spin-polarised): 8.1 min on 16 vCPUs (Intel Xeon)"}]}, "notes_on_the_results": {"notes_on_several_methods": [{"methods": ["BLYP", "PBE", "PBEsol", "revPBE", "RPBE"], "note": "Its formation energy is from α-Mn (space group I-43m, taken as ferrimagnetic, unlike the real metal), bcc Nb (space group Im-3m) and O₂ molecules."}, {"methods": ["PBE+D3", "revPBE+D3", "r²SCAN+D3", "HSE06+D3"], "note": "D3's coefficients change steeply with this crystal's size, which may have given it a false cell, energy, modulus or magnetic order."}, {"methods": ["r²SCAN+D3", "r²SCAN+D4", "B3LYP", "HSE06", "HSEsol", "PBE0", "r²SCAN0", "r²SCANh"], "note": "Its formation energy is from antiferromagnetic δ-Mn (space group Im-3m, not its usual form), bcc Nb (space group Im-3m) and O₂ molecules."}]}}